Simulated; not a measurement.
{"title": "Diffusion of Ir through hexagonal NbN, by Nb vacancies", "series": ["Guests in hexagonal NbN, on the Nb site", "Ir in conducting nitrides, on a metal's site"], "method": "Plane-wave PAW DFT in our DFT code, in a neutral periodic cell of the ideal crystal, of fixed size, at 0 K, with no zero-point energy or spin–orbit coupling. The learned potential PET-OMat-S 1.0 proposed starting structures, and gives none of the values. r²SCAN relaxed them with quicker settings: a 2×2×2 k-mesh, a smearing of 0.2 eV, coarser grids, larger cores for a host's late metals, and plane waves that fade out around 390 eV. r²SCAN's energies are single points at those structures, on a 6×6×6 mesh (interpolated from a coarser one) with that cutoff at 570 eV and a search for lower electronic and magnetic states, and are extrapolated from a smearing of 0.1 eV to none. PBEsol, RPBE and optB86b-vdW gave single points on the coarse mesh, with spin only where r²SCAN has moments and with those structures stretched to each one's own lattice, and take r²SCAN's correction for the mesh.", "search": "The potential found 16 forms and tried 81 paths between them. r²SCAN then made 16 relaxations, screened the saddles that could matter by single points, and made 10 climbing-image elastic bands, from bent starts. No saddle's vibrations were calculated. The search allows one vacancy, within 5.2 Å of the guest, and at most one host atom on a wrong site, so it leaves out clusters of vacancies. This is diffusion through the perfect lattice, while in a real film grain boundaries are often much faster.", "definitions": "The migration barrier is the highest saddle of the lowest path found on which the guest can travel without end, over the defect's lowest form. The pair has to travel as a whole, so the vacancy must also get round the guest, or leave it and come back. A binding energy is positive where the two attract. The activation energies are the highest saddle over the lone guest on its site, with and without the cost of making the vacancy, and hold at low temperature while few guests are paired. But where a vacancy costs less than the binding energy, most guests on these sites are paired in equilibrium, so the one with equilibrium vacancies counts from the pair, and equals the migration barrier. Clusters aren't allowed for. A guest that prefers another sort of site has to pay that difference too. A removed host atom goes to a reservoir at either of two limits. Each is where the host meets that pure element (body-centred cubic Nb; N₂ gas) or, if that comes first, where the other element's vacancies cost nothing. Each method has its own limits, which are named as in r²SCAN. These are outer bounds, which ignore antisites, the host's other compounds and any that the guest would form. A relaxation volume is by how much the defect would swell the crystal at a fixed shape (which the bulk modulus also assumes), and directions are on the conventional cell's three axes.", "known_errors": "Against measurements, the main method's activation energies with equilibrium vacancies, taken at a pure element's chemical potential or midway between the two and not at these records' narrower limits, were 51% off on average (2.25 eV, and at worst 101% too high, for Mo in MoSi₂) for 10 cases in TiC, ZrC, NbC, NiAl, MoSi₂, TiSi₂, CoSi₂ and TiN, and 9 were too high. That misses our mark for the values. The other functionals erred alike. The cell's size and the search's limits explain a part. The rest, which wasn't tested, is probably that real samples are off stoichiometry, and diffuse by clusters of defects or along boundaries. So diffusion in a real film may be many decades faster. The barrier wasn't checked apart from the other terms. In tests, a final mesh 1.6 times as dense moved 9 barriers by 0.01 eV on average (0.4% of their size, and 0.03 eV at most), and 21 vacancies' formation energies by 0.03 eV on average (1.4% of their size, and 0.13 eV at most). Cells of twice the size moved 14 barriers by 0.09 eV on average (3.0% of their size, and 0.39 eV at most), and 12 vacancies' formation energies by 0.07 eV on average (2.3% of their size, and 0.29 eV at most). VASP in our DFT code's place moved 7 barriers by 0.01 eV on average (0.3% of their size, and 0.02 eV at most), and 4 vacancies' formation energies by 0.01 eV on average (0.3% of their size, and 0.02 eV at most). The search can miss a lower path or form. Of 53 routes that a test searched again, twice as hard and with other potentials, 4 ended with a saddle or a resting form over 0.1 eV lower, and 2 with one that much higher, by up to 23% of the barrier. Binding energies are less sure in proportion. The denser mesh moved 7 of them by 0.03 eV on average (9% of their size, and 0.06 eV at most), and the larger cells moved 10 by 0.04 eV (10%, and 0.14 eV at most).", "host": {"name": "hexagonal NbN", "structure": "WC type", "space_group": "P-6m2 (187)", "r²SCAN lattice constants, Å": [2.953, 2.953, 2.876], "r²SCAN bulk modulus, GPa": 332, "supercell": "128 sites, at least 11.5 Å from their images", "formation energy, eV per atom": {"r²SCAN": -1.33, "PBEsol": -1.33, "RPBE": -0.95, "optB86b-vdW": -1.34}, "r²SCAN mean Bader charges, e": {"Nb": 1.59, "N": -1.59}, "r²SCAN chemical potentials, in eV from the pure elements'": {"Nb-rich": {"Nb": 0.0, "N": -2.66}, "N-rich": {"Nb": -2.66, "N": 0.0}}}, "values": {"migration barrier, eV": {"r²SCAN": 3.32, "PBEsol": 3.57, "RPBE": 3.3, "optB86b-vdW": 3.47}, "vacancy's formation energy, eV": {"against pure Nb": {"r²SCAN": 3.69, "PBEsol": 3.69, "RPBE": 3.07, "optB86b-vdW": 3.71}, "Nb-rich": {"r²SCAN": 3.69, "PBEsol": 3.69, "RPBE": 3.07, "optB86b-vdW": 3.71}, "N-rich": {"r²SCAN": 1.03, "PBEsol": 1.03, "RPBE": 1.17, "optB86b-vdW": 1.04}}, "activation energy with equilibrium vacancies, eV": {"Nb-rich": {"r²SCAN": 5.55, "PBEsol": 5.79, "RPBE": 4.91, "optB86b-vdW": 5.73}, "N-rich": {"r²SCAN": 3.32, "PBEsol": 3.57, "RPBE": 3.3, "optB86b-vdW": 3.47}}, "binding energy of the lowest pair, eV": {"r²SCAN": 1.46, "PBEsol": 1.47, "RPBE": 1.47, "optB86b-vdW": 1.45}, "activation energy at a fixed concentration of vacancies, eV": {"r²SCAN": 1.86, "PBEsol": 2.11, "RPBE": 1.83, "optB86b-vdW": 2.02}, "r²SCAN binding energy of a pair 5.11 Å apart, partly with the quicker settings, eV": 0.02, "the path's highest hop that moves the guest": {"in which": "the guest moves 2.16 Å", "its top over the lowest pair, eV": {"r²SCAN": 3.32, "PBEsol": 3.41, "RPBE": 3.14, "optB86b-vdW": 3.29}}, "directions": "That barrier is for travel within the (0 0 1) plane or any equivalent. A vacancy that goes further than 5.2 Å from the guest wasn't tried, and might open more directions at that barrier.", "migration barrier in all three dimensions (an upper bound), eV": {"r²SCAN": 4.21, "PBEsol": 4.27, "RPBE": 3.93, "optB86b-vdW": 4.19}, "agreement": "r²SCAN, PBEsol, RPBE and optB86b-vdW put the migration barrier from 3.30 to 3.57 eV, a spread of 8% of r²SCAN's value."}, "rates": {"about": "Each is log₁₀ of a rate in s⁻¹, as ν exp(−E/kT) with that functional's energy. ν is 3.5 THz, the frequency in a sine-shaped well of the limiting hop's r²SCAN height, length and mass. That leaves out the entropy and the number of equivalent hops, which can add two or more decades, and an error of 0.1 eV is 0.75 decades at 400 °C.", "one pair's passages over the highest saddle": {"100 °C": {"r²SCAN": -32.3, "PBEsol": -35.7, "RPBE": -32.0, "optB86b-vdW": -34.3}, "400 °C": {"r²SCAN": -12.3, "PBEsol": -14.2, "RPBE": -12.2, "optB86b-vdW": -13.4}, "800 °C": {"r²SCAN": -3.0, "PBEsol": -4.2, "RPBE": -3.0, "optB86b-vdW": -3.7}}}, "the lowest form, in r²SCAN": {"form": "The guest lies off the sites, 1.44 Å from the nearest. Empty sites: Nb (1.4 Å from the guest), Nb (1.4 Å from the guest).", "guest's nearest atoms' distances, Å": {"N": [1.95, 1.95, 1.96]}, "guest's Bader charge, e": 0.33, "guest's Bader volume, Å³": 19.9, "guest's moment, μB": 0.0, "relaxation volume, Å³": -3.0, "atoms around the guest (x y z from it, Å)": "N -1.69 -0.98 0.00; N 0.00 1.95 0.00; N 1.69 -0.98 0.00; Nb -1.44 2.55 -1.45; Nb -2.93 -0.03 -1.45; Nb -1.44 2.55 1.45; Nb -2.93 -0.03 1.45; Nb 1.45 2.55 -1.45; Nb -1.49 -2.53 -1.45; Nb 2.93 -0.02 -1.45; Nb 1.49 -2.53 -1.45; Nb 1.45 2.55 1.45; Nb -1.49 -2.53 1.45; Nb 2.93 -0.02 1.45; Nb 1.49 -2.53 1.45; N -2.94 1.70 0.00; N 2.94 1.70 0.00; N 0.00 -3.40 0.00; N -1.57 -0.91 -2.95; N 0.00 1.81 -2.95; N 1.57 -0.91 -2.95; N 0.00 1.81 2.95"}, "the highest saddle, in r²SCAN": {"on a hop in which": "the guest moves 2.16 Å", "guest's nearest atoms' distances, Å": {"N": [1.88, 1.88]}, "guest's Bader charge, e": 0.4, "guest's Bader volume, Å³": 18.1, "guest's moment, μB": 0.41, "relaxation volume, Å³": -0.2, "atoms around the guest (x y z from it, Å)": "N 0.00 -0.89 -1.66; N 0.00 -0.89 1.66; Nb 0.00 -2.55 0.00; Nb 0.00 2.66 0.00; N 1.45 1.89 -1.49; N 1.45 1.89 1.49; N -1.45 1.89 -1.49; N -1.45 1.89 1.49; Nb 1.50 0.06 -2.80; Nb 1.50 0.06 2.80; Nb -1.50 0.06 -2.80; Nb -1.50 0.06 2.80; N 3.04 -0.85 -1.50; N 3.04 -0.85 1.50; N -3.04 -0.85 -1.50; N -3.04 -0.85 1.50"}, "path": {"about": "Energies here are r²SCAN's with the quicker settings, over form A, which is the lowest with the final ones. These hops can be repeated without end, and each round advances the guest by 2.95 Å along [0 1 0] on average.", "forms": {"A": {"energy, eV": 0.0, "form": "The guest lies off the sites, 1.44 Å from the nearest. Empty sites: Nb (1.4 Å from the guest), Nb (1.4 Å from the guest)."}, "B": {"energy, eV": 0.96, "form": "The guest is on a site of Nb, 0.4 Å from its centre. Empty site: Nb (3.0 Å from the guest)."}, "C": {"energy, eV": 1.13, "form": "The guest is on a site of Nb, 0.41 Å from its centre. Empty site: Nb (3.3 Å from the guest)."}, "D": {"energy, eV": 0.98, "form": "The guest is on a site of Nb, 0.44 Å from its centre. Empty site: Nb (2.6 Å from the guest)."}}, "hops": [{"from": "B", "to": "C", "in which": "an atom of Nb moves 2.76 Å", "top, eV": 3.28}, {"from": "C", "to": "D", "in which": "the guest moves 0.77 Å", "top, eV": 1.47}, {"from": "D", "to": "D", "in which": "the guest moves 2.16 Å", "top, eV": 3.31}, {"from": "D", "to": "C", "in which": "the guest moves 0.77 Å", "top, eV": 1.47}, {"from": "C", "to": "B", "in which": "an atom of Nb moves 2.76 Å", "top, eV": 3.28}, {"from": "B", "to": "B", "in which": "an atom of Nb moves 2.85 Å", "top, eV": 3.12}]}, "run_times": ["r²SCAN relaxation of the perfect supercell, in our DFT code (128 atoms): 78 s on 16 vCPUs (AMD EPYC).", "r²SCAN single points at the full cutoff, on the fine mesh with a search for lower electronic states, and on the coarse mesh, in our DFT code, 8 runs (127 to 128 atoms): 32 to 105 s each on one H100.", "single points in PBEsol, RPBE, optB86b-vdW, in our DFT code, 4 runs (127 to 128 atoms): 13 to 129 s each on one H100.", "relaxations of a reference crystal or molecule in each functional, in our DFT code, 8 runs (1 to 2 atoms): 7 to 24 s each on 8 vCPUs (AMD EPYC).", "a search for forms and paths with the learned potential PET-OMat-S 1.0, which only proposes structures (127 atoms): 823 s on 8 vCPUs (AMD EPYC).", "a stretch of the search for the lowest path, which is many r²SCAN relaxations and elastic bands, in our DFT code (127 atoms): 826 s on one H100.", "a search for single sites' forms with the learned potential PET-OMat-S 1.0, which only proposes structures, 2 runs (127 to 128 atoms): 75 to 329 s each on 4 vCPUs (AMD EPYC).", "r²SCAN relaxations of one site, in our DFT code, 2 runs (127 to 128 atoms): 106 to 365 s each on 8 vCPUs (AMD EPYC, AMD EPYC 9755)."]}